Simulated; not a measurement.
{"formula": "RbNpCl5", "space_group": "C2/c", "property": "Bader charges", "method": {"name": "r²SCAN+U (U = 1 eV on Np), with Bader's analysis of the density", "program": "our DFT code", "known_error": "In our tests on over 100 crystals, our DFT code's and VASP's mean charges of an element differed by 0.01 e in the median, and by about 0.3 e at most, in perchlorates, where our DFT code's match a calculation with all the electrons."}, "notes": ["Sites are numbered by element in the order of the structure's list, and are given only where an element's atoms differ by 0.05 e or more.", "A Bader charge is not an oxidation state: in a salt it's usually smaller, and in an alloy it also counts how the atoms share the space.", "Our own script averages the atoms' charges, and gives any maximum of the density on a bond between two like atoms of a non-metal or metalloid to those atoms.", "The values leave out spin–orbit coupling.", "The remaining notes are on the crystal's structure and ground state.", "The ground state's moments on neptunium are the spins alone, without the orbital moments that spin–orbit coupling brings. The real moments on neptunium, and their order, may be quite different, or they may vanish.", "With spin–orbit coupling a gap in r²SCAN+U is usually too narrow, so it needn't be nearer the real one than the gap without.", "r²SCAN+U can choose the wrong magnetic order, or give one to a crystal that really has none."], "values": {"mean_charges_e": {"Rb": 0.9, "Np": 2.36, "Cl": -0.65}, "charges_of_unlike_sites_e": {"Cl1": -0.68, "Cl2": -0.66, "Cl3": -0.63}, "mean_basin_volumes_Å3": {"Rb": 29.2, "Np": 18.6, "Cl": 35.7}}, "structure": {"cell": {"a": 12.164, "b": 8.384, "c": 10.741, "beta": 113.67}, "sites": [["Rb", "4e", 0, 0.4717, 0.25], ["Np", "4a", 0, 0, 0], ["Cl", "4e", 0, 0.061, 0.25], ["Cl", "8f", 0.0885, 0.2834, 1.013], ["Cl", "8f", 0.2093, 0.1207, 0.616]], "relaxed_in": "r²SCAN+U (U = 1 eV on Np)", "starting_structure": "a calculated one from the Alexandria database"}, "ground_state": {"method": "r²SCAN+U", "program": "our DFT code", "energy_above_hull_meV_per_atom": 26, "magnetic_order": "antiferromagnetic"}, "notes_on_the_results": {"notes": ["The basins leave out 10% of the cell, where the density is under 0.001 electrons per bohr³."]}, "run_times": {"this_property": ["Our DFT code, r²SCAN+U single point with Bader charges (14 atoms, 75 k-points, spin-polarised): 81 s on 16 vCPUs (Intel Xeon)."]}}